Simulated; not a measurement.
{"formula": "Ba2NiTaO6", "space_group": "Fm-3m", "property": "magnetic ordering temperature, exchange couplings and magnons", "method": {"name": "r²SCAN linear response, with a classical Monte Carlo", "program": "The DFT code and UppASD 6.0.2"}, "notes": ["These values belong to the calculated collinear order, which may well not be the real one, and another order would have others.", "The spins are turned slightly, with all the electrons free to relax, and the energy is mapped on E = −Σ J e·e over pairs of unit vectors, so a positive J favours parallel spins.", "The response leaves out the U with which the crystal was relaxed.", "The model leaves out anisotropy, which can hold a collinear order against a small gain.", "The Curie–Weiss temperature is much rougher than an ordering temperature, and can have the wrong sign where couplings compete.", "A coupling's neighbours are the number of such pairs that an atom of its first site has, on average.", "The values leave out spin–orbit coupling.", "The remaining notes are on the crystal's structure and ground state.", "r²SCAN+U can choose the wrong magnetic order, or give one to a crystal that really has none."], "caution": "Some of these results are doubtful; see the notes after them.", "structure": {"cell": {"a": 8.064}, "sites": [["Ba", "8c", 0.25, 0.25, 0.25], ["Ni", "4a", 0, 0, 0], ["Ta", "4b", 0.5, 0.5, 0.5], ["O", "24e", 0.2533, 0, 0]], "relaxed_in": "r²SCAN+U (U = 2.4 eV on Ni)", "starting_structure": "a calculated one from the Open Quantum Materials Database"}, "values": {"curie_temperature_K": null, "mean_field_temperature_K": 508, "curie_weiss_temperature_K": 504, "model_keeps_the_order": false, "magnon_bandwidth_meV": null, "mean_spins_with_what_they_induce_μB": {"Ni": 1.0}, "chief_couplings": [{"pair": "Ni–Ni", "distance_Å": 5.7, "neighbours": 12, "J_meV": -0.02}, {"pair": "Ni–Ni", "distance_Å": 8.06, "neighbours": 6, "J_meV": 23.4}, {"pair": "Ni–Ni", "distance_Å": 11.4, "neighbours": 12, "J_meV": -0.7}]}, "ground_state": {"method": "r²SCAN+U", "program": "dft", "energy_above_hull_meV_per_atom": 68, "magnetic_order": "ferromagnetic"}, "notes_on_the_results": {"notes": ["An oxide or a halide without a gap is often a false metal, whose couplings can be far from the real crystal's.", "In this calculation it is a metal.", "All of one atom's couplings add up to: Ni +130 meV. The model fades them out between 12 and 24 Å, and each sum is of the faded ones, though the chief couplings are given whole.", "Cooled in UppASD, the model ends in a spiral or canted state, 0.61 meV per spin below this order. That gain is 0.9% of the cooled state's energy. In that state the Ni–Ni pairs at 5.70 Å that are parallel in this order have a mean cosine of −0.33, and the Ni–Ni pairs at 12.75 Å that are parallel in this order have a mean cosine of −0.33.", "In a classical Monte Carlo (UppASD) the cooled state orders at 365 K, against 508 K in mean field. Since that state isn't the collinear order that was calculated, only the mean-field figure, which is nearly the same for both, is given as a value. Moments this small change their size as they turn, which the model leaves out, so the temperatures may be wrong by a factor of two or more.", "The response is on a k-mesh of 729 points, with a smearing of 0.1 eV.", "A metal's distant couplings converge slowly. In our test on 142 metals of up to 16 atoms, by the force theorem, a k-mesh 1.5 times as fine, with the couplings faded out by 36 Å, changed the mean-field temperature by a median 1%. It changed those stiffnesses and magnon speeds that we would give as values by a median 3%, and one in ten by over 14%, and it reversed the order's stability against small turns in 9 of the metals.", "The remaining notes are on the crystal's structure and ground state.", "The crystal's relaxation began in space group I4/mmm with 10 atoms in the primitive cell, and ended within 0.03 Å of the higher symmetry of space group Fm-3m.", "The crystal comes out as a metal with its U, which suits insulators: a U favours moments, and an order of charges or orbitals that would open a gap can be missed."]}, "run_times": {"this_property": ["r²SCAN single point (10 atoms, 5×5×5 k-mesh, spin-polarised, light settings): 59 s on 4 vCPUs (AMD EPYC).", "r²SCAN single point with exchange couplings (10 atoms, 9×9×9 k-mesh, spin-polarised): 6.8 min on 8 vCPUs (Intel Xeon).", "UppASD, classical Heisenberg Monte Carlo temperature scan with the model's ground state (1 spin and 214 couplings per cell, supercells of some thousands of spins): 5.1 min on 2 vCPUs (AMD EPYC).", "Together these used 68 vCPU-minutes."]}}